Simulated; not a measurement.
{"formula": "MnCoSi", "space_group": "P-62m", "property": "orbital make-up of the electronic states", "method": {"name": "r²SCAN, with Löwdin's projections of the states", "program": "our DFT code", "known_error": "In our tests on 61 crystals, our DFT code and VASP agreed within 0.05 eV on a centre and 1 point on a share nine times in ten, but another choice of orbitals often changes a share by 10 to 60% of itself, and typically moves a centre by 0.1 eV, or by 0.3 for an early metal's d and 0.7 for a metal's p."}, "notes": ["Our DFT code projects the states on free atoms' orbitals, made orthogonal by Löwdin's method, and our own script averages over energy, so counts and shares are approximate.", "A shell's centre is the mean energy of the middle 80% of its filled states, over all its element's atoms, and its marks are the means around their 10% and 90% points. Its count includes its share of the bonds, so a formally empty shell has one too.", "Energies are from the Fermi level, and states are counted down to −12 eV, or −17 for Si 3p. A shell may have gaps between its marks, so its centre is a mean and needn't be a level. Weight in a distant band can pull a mark far out, and the centre too.", "Densities of states are of both spins, and are converged to about 5%, except beside narrow peaks and in dips. Those at the Fermi level are averaged over about 0.1 eV, so beside a steep edge they take in its tail.", "The rest of the states lies in shells that aren't named, such as most elements' outer s, or in no orbital, as between the atoms. Most metals' empty p shells aren't projected on, so their neighbours' counts and shares take in part of that weight.", "The remaining notes are on the crystal's structure and ground state.", "r²SCAN puts the magnetic metals Cr, Fe and Co too low in energy beside many of their compounds, so one that has been made can seem unstable, most of all where that element is among its competing phases.", "r²SCAN can give a metal moments that are too large, or that the real one lacks, and can choose the wrong order.", "r²SCAN's large moments on Mn made several metals' volumes over 5% too large in our tests."], "structure": {"cell": {"a": 6.189, "c": 3.255}, "sites": [["Mn", "3f", 0.4039, 0, 0], ["Co", "3g", 0.7458, 0, 0.5], ["Si", "1a", 0, 0, 0], ["Si", "2d", "1/3", "2/3", 0.5]], "relaxed_in": "r²SCAN", "starting_structure": "a calculated one from the Open Quantum Materials Database"}, "values": {"filled_shells": {"Mn 3d": {"electrons_per_atom": 5.7, "centre_eV": -3.24, "lower_mark_eV": -5.3, "upper_mark_eV": -1.5}, "Co 3d": {"electrons_per_atom": 8.0, "centre_eV": -2.72, "lower_mark_eV": -4.8, "upper_mark_eV": -1.3}, "Si 3p": {"electrons_per_atom": 3.2, "centre_eV": -4.67, "lower_mark_eV": -7.2, "upper_mark_eV": -1.8}}, "states_at_the_fermi_level_per_eV_per_atom": 0.51, "mean_states_per_eV_per_atom_in_ranges_from_the_fermi_level": {"−1.5 to 0 eV": 0.42, "−0.3 to 0 eV": 0.3, "0 to 0.3 eV": 0.8, "0 to 1.5 eV": 0.77}, "shares_at_the_fermi_level_percent": {"Co 3d": 61, "Mn 3d": 23, "Si 3p": 9, "the rest": 7}, "states_at_the_fermi_level_per_eV_per_atom_of_its_element": {"Mn 3d": 0.36, "Co 3d": 0.94, "Si 3p": 0.14}}, "ground_state": {"method": "r²SCAN", "program": "our DFT code", "energy_above_hull_meV_per_atom": 24, "magnetic_order": "ferromagnetic"}, "notes_on_the_results": {"notes": ["Within 1.5 eV of the Fermi level the density of states, per eV and atom and averaged over about 0.1 eV, is highest (1.34) at the lower end of that range. Within 1.5 eV of the Fermi level it is lowest (0.12) at −0.35 eV.", "The remaining notes are on the crystal's structure and ground state.", "The crystal lies 24 meV per atom above another structure of this formula, a measured one (COD 1009071) in space group Pnma."]}, "run_times": {"this_property": ["Our DFT code, r²SCAN single point with density of states (9 atoms, 539 k-points, 2,880-point k-mesh for the density of states, spin-polarised): 36 s on 16 vCPUs (AMD EPYC)."]}}